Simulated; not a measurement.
{"formula": "Rb2ZnH4", "space_group": "Pnma", "property": "point defect", "of": {"defect": "Al on Zn's site"}, "method": {"name": "r²SCAN supercell at one k-point, searched from several starting structures in PBEsol, corrected for its size, and set against HSE06's band edges", "program": "VASP 6.6.1, with our DFT code for the band edges and the permittivity, and pydefect 0.10.1 for the correction"}, "notes": ["Charges from +1 to −1 were calculated, in a supercell of 56 atoms whose images lie 10.1 Å apart. There, at one mean-value k-point, away from Γ, VASP relaxed twelve defect structures with PBEsol, and then, with r²SCAN, the best at each charge that the defect held. A relaxation stops, often at its first step in the second functional, once it is predicted to gain under 4 meV more in the first or 8 meV in the second, and that gain is counted. One that runs out of steps may have up to 50 meV left. The size correction (after Kumagai and Oba) uses a static permittivity of 6.5 to 7.2 by axis.", "The remaining notes are on the crystal's structure and ground state.", "The gap in r²SCAN is typically 20 to 30% too narrow, by our tests."], "caution": "Some of these results are doubtful; see the notes after them.", "values": {"host_band_gap_eV": 5.19, "stable_charges": [1, 0, -1], "transition_levels": [{"charges": "+1/0", "above_valence_band_eV": 4.0, "below_conduction_band_eV": 1.19}, {"charges": "0/-1", "above_valence_band_eV": 4.41, "below_conduction_band_eV": 0.78}], "formation_energy_with_fermi_level_at_valence_band_top_eV": {"+1": -2.78, "0": 1.22, "-1": 5.63}, "formation_energy_with_fermi_level_in_mid_gap_eV": -0.19, "growth_for_these_energies": {"chemical_potentials_from_elements_at_0_K_eV": {"Al": -0.02, "Zn": -0.09}, "in_equilibrium_with": ["elemental Rb", "solid Rb₂Al₃ (structure by analogy)", "solid RbZn₁₃ from the Materials Project"]}, "unpaired_electrons": {"+1": 0, "0": 1, "-1": 0}, "capture_of_a_carrier": {"charge_before": 0, "captures": "hole", "zero_phonon_line_eV": 4.0, "relaxation_energy_eV": 1.69, "mean_phonon_energy_meV": 97, "huang_rhys_factor": null, "classical_barrier_to_nonradiative_capture_eV": 0.79, "emission_peak_if_radiative_eV": 2.31, "emission_width_at_300_K_eV": 0.98}}, "structure": {"cell": {"a": 8.142, "b": 5.997, "c": 10.55}, "sites": [["Rb", "4c", 0.0172, 0.25, 0.185], ["Rb", "4c", 0.3407, 0.25, 0.9045], ["Zn", "4c", 0.2578, 0.25, 0.5825], ["H", "4c", 0.1949, 0.25, 0.4337], ["H", "4c", 0.459, 0.25, 0.5937], ["H", "8d", 0.1835, 0.0261, 0.652]], "relaxed_in": "r²SCAN", "starting_structure": "a calculated one from the Materials Project"}, "ground_state": {"method": "r²SCAN", "program": "our DFT code", "energy_above_hull_meV_per_atom": 0, "magnetic_order": "none"}, "notes_on_the_results": {"notes": ["Aligned by the mean electrostatic potential, HSE06's valence-band top lies 0.47 eV below r²SCAN's, and its conduction-band bottom 0.14 eV above r²SCAN's, whose gap is 4.58 eV with the supercell's settings. Unless it is said below, a deep level stays put while those edges move, so its depth changes by that edge's shift.", "At a charge of +1, it has 4 H at 1.64 Å, where Zn had 4 H at 1.65 Å. At a charge of 0, with one unpaired electron and 55% of the atoms' spin on one Al, one Rb and one H, it has 4 H at 1.67 to 1.77 Å, where Zn had 4 H at 1.65 Å, and one H atom has moved 1.0 Å off its site. At a charge of −1, it has 4 H at 1.71 to 2.01 Å, where Zn had 4 H at 1.65 Å, and lies 0.3 Å off the site, and one H atom has moved 1.3 Å off its site.", "By these energies the crystal can't form from H₂ at 1000 K and 1 bar (−0.71 eV for H), so the growth that needs the least of that gas is taken, whether or not it is the best.", "At a charge of 0 the defect can capture a hole from the valence-band top, which frees 4.00 eV. The atoms then move, by 4.5 amu^½ Å in mass-weighted distance, and give 1.69 eV to phonons, so the emission peaks at 2.31 eV. Of that relaxation, 0.37 eV is the correction for the cell's size, mostly for the ions' polarisation beyond it. The motion and its forces are only those within the cell. By the forces that set off that motion, the phonons' mean energy is 97 meV, and so the Huang–Rhys factor is 18. That makes the band 0.95 eV wide at half its height in the cold, and 0.98 eV at 300 K. The two states' parabolas cross 0.79 eV up, which is the classical barrier to capture without light. Any error in HSE06's gap passes into these energies. Stiff modes rule the phonons' mean energy, and far softer ones the atoms' motion, so that Huang–Rhys factor can't be trusted. The hole is taken from its band's edge, though by this method it first traps itself in this crystal, by 0.81 eV, which would lower the zero-phonon line by as much. In our tests in GaN, this method's emission peaks were 0.15 to 0.9 eV too low.", "With the Fermi level less than 2.78 eV above the valence-band top its energy is below zero, so it would form until it had pushed the Fermi level back.", "Only the nearest neighbours are listed, so longer bonds may be left out. HSE06 often makes so wide a gap too narrow, by a few tenths of an eV or, in the widest, by over 2 eV, so levels may lie further from one edge or both than is given, and one just inside the true gap may be missed. The edges' error also passes into the formation energies of charged states, and of those with a shallow or localised carrier."], "on_the_method": {"known_error": "Twenty donors' levels were 0.15 eV from measured ones on average, but the seven deeper than 0.1 eV were 0.4 off and the worst 1.4; formation energies were 0.5 eV off for Schottky and Frenkel pairs, nearly all in halides, and a like calculation of neutral oxygen vacancies was 0.8 eV off."}}, "run_times": {"this_property": ["Our DFT code, r²SCAN single point (28 atoms, 24 k-points): 13 s on 4 vCPUs (AMD EPYC).", "Our DFT code, HSE06 single point with band energies (28 atoms, 18 k-points, bands at 4 k-points): 2.6 min on 16 vCPUs (AMD EPYC).", "Our DFT code, r²SCAN single point with band energies (28 atoms, 54 k-points, bands at 4 k-points): 7 s on 16 vCPUs (AMD EPYC).", "Our DFT code, r²SCAN DFPT Γ-point phonons, permittivity and Born charges with their ground state (28 atoms, 24 k-points, further k-points of its own for the field's response): 58 s on 16 vCPUs (AMD EPYC).", "pydefect, finite-size charge corrections, 13 runs: 2 s each on 4 vCPUs, summing to 26 s.", "Its runs, timed or not, include those on the perfect crystal, and any on an element, but not those behind its hull of competing phases."]}}